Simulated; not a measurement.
{"formula": "HfSnO4", "space_group": "Cmmm", "property": "point defect", "of": {"defect": "Al on Hf's site"}, "method": {"name": "r²SCAN supercell at one k-point, searched from several starting structures in PBEsol, relaxed in VASP, given its energies by single points in our DFT code, corrected for its size, and set against HSE06's band edges", "program": "VASP 6.6.1 for the supercells' structures, with our DFT code for their energies, our DFT code for the band edges and the permittivity, and pydefect 0.10.1 for the correction", "known_error": "Twenty-four acceptors' levels were 0.26 eV from measured ones on average, and mostly too deep, and localised holes were up to 0.8 eV too deep; formation energies were 0.5 eV off for Schottky and Frenkel pairs, nearly all in halides, and a like calculation of neutral oxygen vacancies was 0.8 eV off. All those tests but the oxygen vacancies' had VASP's energies for the supercells, and not our DFT code's. The cells weren't relaxed again in our DFT code, which would usually change the energies only slightly. A capture's relaxation and emission peak are more sensitive to that."}, "notes": ["Charges from +1 to −1 were calculated, in a supercell of 72 atoms whose images lie 9.6 Å apart. There, at one mean-value k-point, away from Γ, VASP relaxed ten defect structures with PBEsol, and then, with r²SCAN, the best at each charge that the defect held. A relaxation stops, often at its first step in the second functional, once it is predicted to gain under 4 meV more in the first or 8 meV in the second, and that gain is counted. One that runs out of steps may have up to 50 meV left. The size correction (after Kumagai and Oba) uses a static permittivity of 14.2 to 17.7 by axis.", "The remaining notes are on the crystal's structure and ground state.", "The gap in r²SCAN is typically 20 to 30% too narrow, by our tests."], "caution": "Some of these results are doubtful; see the notes after them.", "structure": {"cell": {"a": 6.779, "b": 6.831, "c": 3.201}, "sites": [["Hf", "2a", 0, 0, 0], ["Sn", "2c", 0.5, 0, 0.5], ["O", "4h", 0.1957, 0, 0.5], ["O", "4i", 0, 0.3062, 0]], "relaxed_in": "r²SCAN", "starting_structure": "a calculated one, made by putting other elements into a structure from the Materials Project or the Crystallography Open Database and relaxing it with the learned potential PET-OMat"}, "values": {"host_band_gap_eV": 4.12, "stable_charges": [0, -1], "further_charges_may_be_stable": true, "transition_levels": [{"charges": "0/-1", "above_valence_band_eV": 1.09, "below_conduction_band_eV": 3.03, "kind": "hole localised at the defect"}], "formation_energy_with_fermi_level_at_valence_band_top_eV": {"+1": null, "0": 2.1, "-1": 3.19}, "formation_energy_with_fermi_level_in_mid_gap_eV": 1.13, "growth_for_these_energies": {"favours_the_defect": "most", "chemical_potentials_from_elements_at_0_K_eV": {"Al": -6.62, "Hf": -9.21}, "in_equilibrium_with": ["the phases into which the crystal would decompose, in its place", "O₂ gas at 1000 K and 1 bar", "solid HfO₂ from the Materials Project", "solid Al₂O₃ from the Materials Project"]}, "unpaired_electrons": {"0": 1, "-1": 0}, "capture_of_a_carrier": {"charge_before": 0, "captures": "electron", "zero_phonon_line_eV": 3.03, "relaxation_energy_eV": 1.16, "mean_phonon_energy_meV": 57, "huang_rhys_factor": 20.2, "classical_barrier_to_nonradiative_capture_eV": 0.75, "emission_peak_if_radiative_eV": 1.87, "emission_width_at_300_K_eV": 0.68}}, "ground_state": {"method": "r²SCAN", "program": "our DFT code", "energy_above_hull_meV_per_atom": 26, "magnetic_order": "none"}, "notes_on_the_results": {"notes": ["Aligned by the mean electrostatic potential, HSE06's valence-band top lies 0.79 eV below r²SCAN's, and its conduction-band bottom 0.29 eV above r²SCAN's, whose gap is 3.04 eV with the supercell's settings. These values leave out spin–orbit coupling, which hardly changes the ground state's gap. Unless it is said below, a deep level stays put while those edges move, so its depth changes by that edge's shift.", "The formation energies and levels are from single points in our DFT code with r²SCAN, at the same k-point, on the structures that VASP relaxed: the perfect cell's and the defect's at charges of +1, 0 and −1, and also as the trapped hole distorts it. The elements' energies are our DFT code's too, as the chemical potentials are. The structures, the spins, the orbitals that decide which states count and the relaxation that follows a capture are VASP's. So are r²SCAN's own gap and band edges above, and the energy by which the perfect crystal traps a carrier, which therefore compares only roughly with the energies here.", "At the level (0/−1) the hole is localised on a single O (one with 1 Al and 2 Sn neighbours). Its energy is taken from the orbital that it empties, in the distorted cell with that orbital filled, since r²SCAN would spread it out, and moves with the valence-band top from r²SCAN to HSE06. It isn't known whether the defect can turn positive, since no starting structure put a second hole into the first one's distortion.", "At a charge of −1, it has 6 O at 1.97 to 2.01 Å, where Hf had 6 O at 2.08 Å. At a charge of 0 the defect has the localised hole. 82% of its orbital is on one O. The O's bond to Al, of 2.01 Å, lengthens by 0.12 Å, and its 2 bonds to Sn, of 2.08 Å, lengthen by 0.14 Å.", "At a charge of +1 it or the atoms near it can rearrange, but the best such structure that was found didn't come out stable: it has 6 O at 1.84 to 2.02 Å, where Hf had 6 O at 2.08 Å, and lies 0.3 Å off the site.", "These energies put the crystal 26 meV per atom above its competing phases of other formulas, which is within the functional's error, so it is taken as level with them, which narrows the chemical potentials' range or fixes them.", "At a charge of 0 the defect can capture an electron from the conduction-band bottom, which frees 3.03 eV. The atoms then move, by 2.4 amu^½ Å in mass-weighted distance, and give 1.16 eV to phonons, so the emission peaks at 1.87 eV. Of that relaxation, 0.36 eV is the correction for the cell's size, mostly for the ions' polarisation beyond it. The motion and its forces are only those within the cell. By the forces that set off that motion, the phonons' mean energy is 57 meV, and so the Huang–Rhys factor is 20. That makes the band 0.61 eV wide at half its height in the cold, and 0.68 eV at 300 K. The two states' parabolas cross 0.75 eV up, which is the classical barrier to capture without light. Any error in HSE06's gap passes into these energies. Stiff modes rule the phonons' mean energy, so the Huang–Rhys factor is a lower bound. In our tests in GaN, this method's emission peaks were 0.15 to 0.9 eV too low.", "By this method a hole also traps itself in the perfect crystal, by 0.29 eV, so no more than the rest of its depth binds it to the defect.", "O₂ is taken as no richer than at 1000 K and 1 bar, and all else is at 0 K. With the Fermi level less than 0.93 eV below the conduction-band bottom its energy is below zero, so it would form until it had pushed the Fermi level back.", "Only the nearest neighbours are listed, so longer bonds may be left out. HSE06 often makes so wide a gap too narrow, by a few tenths of an eV or, in the widest, by over 2 eV, so levels may lie further from one edge or both than is given, and one just inside the true gap may be missed. The edges' error also passes into the formation energies of charged states, and of those with a shallow or localised carrier.", "With two or more holes, this defect may have a lower structure than the search found, since two O atoms can then bond, and not every pair was tried. So the values that this is likeliest to change aren't given, and the others are for the structures that were found."]}, "run_times": {"this_property": ["Our DFT code, r²SCAN single point, 6 runs: from 15 s (6 atoms, 128 k-points) to 81 s (72 atoms, 1 k-point, spin-polarised) on 4 vCPUs, summing to 4.0 min.", "Our DFT code, HSE06 single point (6 atoms, 64 k-points): 5 s on 16 vCPUs (AMD EPYC).", "Our DFT code, r²SCAN single point with band energies, 2 runs (6 atoms, 250 k-points): 7 s (bands at 4 k-points) and 10 s (bands at 22 k-points) on 4 vCPUs (Intel Xeon).", "Our DFT code, r²SCAN DFPT Γ-point phonons, permittivity and Born charges with their ground state (6 atoms, 128 k-points, further k-points of its own for the field's response): 26 s on 4 vCPUs (Intel Xeon 6975P-C).", "pydefect, finite-size charge corrections, 18 runs: 2 to 3 s each on 4 vCPUs, summing to 44 s.", "Its runs, timed or not, include those on the perfect crystal, and any on an element, but not those behind its hull of competing phases."]}}